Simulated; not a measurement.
{"material": "amorphous Sc₀.₉Al₀.₁O₁.₅ on GaN", "family": "amorphous insulators on GaN and silicon carbide", "design": {"channel": "GaN", "host": "Sc", "guest": "Al", "share": 0.1, "nitrogen": 0}, "what": "one periodic stack of partly crystallised Sc₀.₉Al₀.₁O₁.₅ and GaN(0001), with two interfaces", "formula": "Al5Ga120Sc41H18N120O78", "method": "Quenched from the melt with the learned potential PET-MAD, and partly relaxed in r²SCAN with the channel's inner planes held. The barriers use this stack's line-up, HSE06 edges for the channel, and dielectric-dependent PBE0 edges for the vibrating glass. The channel is two mirrored halves, whose backs are capped with hydrogen and face each other across a gap.", "check_against_measurements": {"summary": "Barriers for holes were compared with 18 photoemission values from three groups, mostly of simple oxides on GaN. A change of insulator within one group's values was 0.63 eV off, against 1.03 eV for predicting no change, but among the metal oxides alone it was hardly better than predicting no change. Barriers for electrons failed the same check (1.6 eV off, no better than no change), and oxynitrides, the interface's own dipole and the other properties are unchecked.", "properties": {"barrier for holes": {"bar": "missed, with an error in a change of 0.63 eV, where 0.5 was allowed and predicting no change gives 1.03", "least_change_taken_as_resolved": "0.65 eV"}}, "failed": {"barrier for electrons": "an error in a change of 1.63 eV, against a bar of 0.50 and 1.60 for predicting no change"}}, "known_limit": "Against 12 measured cases on GaN and SiC, ten of this method's conduction edges were within about 0.8 eV, as often high as low. MgO's was about 3 eV too low, and that of an oxide of Al and Ti 1.5 eV too high. So a change in the barrier for electrons between insulators was no better than predicting none.", "caveats": ["By our own rule, a cell is partly crystallised if its cations' strongest Bragg peak is over half a perfect crystal's. Glassy ones have 0.15 to 0.4 of it, and some lie between.", "The hybrid's gaps of these glasses can miss those of real films by about 2 eV either way. Silica's is 9.9 eV against a measured 8.9 (Afanas'ev and Stesmans, 2000), and MgO's barriers on GaN are 2.3 eV for holes and 0.1 for electrons, against a measured 1.2 and 2.8 (Supardan and colleagues, 2019)."], "quench_ps": 13.8, "partly_crystallised": true, "strongest_bragg_peak_of_the_cations": 0.557, "barriers_ev": {"electrons": 1.738, "holes": 1.067}, "r2scan_gap_at_one_k_point_ev": 2.421, "largest_force_left_ev_angstrom": 0.098, "structure_from_learned_potential": {"lattice_angstrom": [[9.567, 5.524, 0.0], [-9.567, 5.524, 0.0], [0.0, 0.0, 46.089]], "sites_fractional": [["Ga", 0.9993, 0.4956, 0.6083], ["Ga", 0.1674, 0.8317, 0.6074], ["Ga", 0.9982, 0.9966, 0.6088], ["Ga", 0.164, 0.3307, 0.6108], ["Ga", 0.3349, 0.6634, 0.6076], ["Ga", 0.3336, 0.164, 0.6084], ["Ga", 0.4983, 0.4952, 0.6079], ["Ga", 0.6696, 0.8327, 0.6074], ["Ga", 0.502, 0.9977, 0.6079], ["Ga", 0.6671, 0.3301, 0.6087], ["Ga", 0.8345, 0.6641, 0.6074], ["Ga", 0.8356, 0.163, 0.6102], ["N", 0.1671, 0.6641, 0.5946], ["N", 0.3349, 0.9984, 0.5945], ["N", 0.1659, 0.165, 0.5957], ["N", 0.3308, 0.4943, 0.5949], ["N", 0.5013, 0.8308, 0.5943], ["N", 0.5002, 0.3297, 0.5946], ["N", 0.666, 0.6632, 0.5946], ["N", 0.8349, 0.9987, 0.5942], ["N", 0.6695, 0.1645, 0.5951], ["N", 0.8333, 0.4969, 0.5944], ["N", 0.0007, 0.8322, 0.5944], ["N", 0.9998, 0.3294, 0.5953], ["Ga", 0.1665, 0.6661, 0.5523], ["Ga", 0.3338, 1.0, 0.5522], ["Ga", 0.1665, 0.1668, 0.553], ["Ga", 0.3325, 0.4987, 0.5525], ["Ga", 0.5002, 0.833, 0.5521], ["Ga", 0.5004, 0.3328, 0.5524], ["Ga", 0.6664, 0.6661, 0.5522], ["Ga", 0.8338, 0.0005, 0.5523], ["Ga", 0.6676, 0.1666, 0.5527], ["Ga", 0.8334, 0.4994, 0.5523], ["Ga", 0.0002, 0.8336, 0.5522], ["Ga", 0.0001, 0.3324, 0.5529], ["N", 0.0, 0.5, 0.5385], ["N", 0.1667, 0.8333, 0.5385], ["N", 0.0, 0.0, 0.5385], ["N", 0.1667, 0.3333, 0.5385], ["N", 0.3333, 0.6667, 0.5385], ["N", 0.3333, 0.1667, 0.5385], ["N", 0.5, 0.5, 0.5385], ["N", 0.6667, 0.8333, 0.5385], ["N", 0.5, 0.0, 0.5385], ["N", 0.6667, 0.3333, 0.5385], ["N", 0.8333, 0.6667, 0.5385], ["N", 0.8333, 0.1667, 0.5385], ["Ga", 0.0, 0.5, 0.4961], ["Ga", 0.1667, 0.8333, 0.4961], ["Ga", 0.0, 0.0, 0.4961], ["Ga", 0.1667, 0.3333, 0.4961], ["Ga", 0.3333, 0.6667, 0.4961], ["Ga", 0.3333, 0.1667, 0.4961], ["Ga", 0.5, 0.5, 0.4961], ["Ga", 0.6667, 0.8333, 0.4961], ["Ga", 0.5, 0.0, 0.4961], ["Ga", 0.6667, 0.3333, 0.4961], ["Ga", 0.8333, 0.6667, 0.4961], ["Ga", 0.8333, 0.1667, 0.4961], ["N", 0.1667, 0.6667, 0.4822], ["N", 0.3333, 1.0, 0.4822], ["N", 0.1667, 0.1667, 0.4822], ["N", 0.3333, 0.5, 0.4822], ["N", 0.5, 0.8333, 0.4822], ["N", 0.5, 0.3333, 0.4822], ["N", 0.6667, 0.6667, 0.4822], ["N", 0.8333, 1.0, 0.4822], ["N", 0.6667, 0.1667, 0.4822], ["N", 0.8333, 0.5, 0.4822], ["N", 0.0, 0.8333, 0.4822], ["N", 1.0, 0.3333, 0.4822], ["Ga", 0.1667, 0.6667, 0.4397], ["Ga", 0.3333, 1.0, 0.4397], ["Ga", 0.1667, 0.1667, 0.4397], ["Ga", 0.3333, 0.5, 0.4397], ["Ga", 0.5, 0.8333, 0.4397], ["Ga", 0.5, 0.3333, 0.4397], ["Ga", 0.6667, 0.6667, 0.4397], ["Ga", 0.8333, 1.0, 0.4397], ["Ga", 0.6667, 0.1667, 0.4397], ["Ga", 0.8333, 0.5, 0.4397], ["Ga", 0.0, 0.8333, 0.4397], ["Ga", 1.0, 0.3333, 0.4397], ["N", 0.0, 0.5, 0.4258], ["N", 0.1667, 0.8333, 0.4258], ["N", 0.0, 0.0, 0.4258], ["N", 0.1667, 0.3333, 0.4258], ["N", 0.3333, 0.6667, 0.4258], ["N", 0.3333, 0.1667, 0.4258], ["N", 0.5, 0.5, 0.4258], ["N", 0.6667, 0.8333, 0.4258], ["N", 0.5, 0.0, 0.4258], ["N", 0.6667, 0.3333, 0.4258], ["N", 0.8333, 0.6667, 0.4258], ["N", 0.8333, 0.1667, 0.4258], ["Ga", 0.0, 0.5, 0.3834], ["Ga", 0.1667, 0.8333, 0.3834], ["Ga", 0.0, 0.0, 0.3834], ["Ga", 0.1667, 0.3333, 0.3834], ["Ga", 0.3333, 0.6667, 0.3834], ["Ga", 0.3333, 0.1667, 0.3834], ["Ga", 0.5, 0.5, 0.3834], ["Ga", 0.6667, 0.8333, 0.3834], ["Ga", 0.5, 0.0, 0.3834], ["Ga", 0.6667, 0.3333, 0.3834], ["Ga", 0.8333, 0.6667, 0.3834], ["Ga", 0.8333, 0.1667, 0.3834], ["N", 0.1667, 0.6667, 0.3695], ["N", 0.3333, 1.0, 0.3695], ["N", 0.1667, 0.1667, 0.3695], ["N", 0.3333, 0.5, 0.3695], ["N", 0.5, 0.8333, 0.3695], ["N", 0.5, 0.3333, 0.3695], ["N", 0.6667, 0.6667, 0.3695], ["N", 0.8333, 1.0, 0.3695], ["N", 0.6667, 0.1667, 0.3695], ["N", 0.8333, 0.5, 0.3695], ["N", 0.0, 0.8333, 0.3695], ["N", 1.0, 0.3333, 0.3695], ["H", 0.3333, 1.0, 0.3473], ["H", 0.1667, 0.1667, 0.3473], ["H", 0.3333, 0.5, 0.3473], ["H", 0.5, 0.8333, 0.3473], ["H", 0.6667, 0.6667, 0.3473], ["H", 0.6667, 0.1667, 0.3473], ["H", 0.8333, 0.5, 0.3473], ["H", 0.0, 0.8333, 0.3473], ["H", 1.0, 0.3333, 0.3473], ["Ga", 0.006, 0.5082, 0.9994], ["Ga", 0.1713, 0.8354, 0.0023], ["Ga", 0.0044, 0.0028, 0.0013], ["Ga", 0.174, 0.3377, 0.0006], ["Ga", 0.3363, 0.6708, 0.9971], ["Ga", 0.3378, 0.1713, 0.0], ["Ga", 0.5035, 0.502, 0.0005], ["Ga", 0.6722, 0.8379, 0.0006], ["Ga", 0.5093, 0.0047, 0.0007], ["Ga", 0.6718, 0.3364, 0.9984], ["Ga", 0.8382, 0.6721, 0.001], ["Ga", 0.8381, 0.1721, 0.0013], ["N", 0.171, 0.6695, 0.0143], ["N", 0.3394, 0.0043, 0.0136], ["N", 0.1714, 0.1694, 0.0143], ["N", 0.3384, 0.506, 0.0133], ["N", 0.5032, 0.835, 0.0133], ["N", 0.505, 0.335, 0.0137], ["N", 0.6704, 0.6694, 0.0143], ["N", 0.8391, 0.0059, 0.0145], ["N", 0.6728, 0.1728, 0.0144], ["N", 0.8366, 0.5031, 0.0132], ["N", 0.0047, 0.8369, 0.0149], ["N", 0.0058, 0.3402, 0.0134], ["Ga", 0.1675, 0.6663, 0.0564], ["Ga", 0.3344, 0.001, 0.0563], ["Ga", 0.1675, 0.1672, 0.0565], ["Ga", 0.3342, 0.5015, 0.0559], ["Ga", 0.4997, 0.8328, 0.0559], ["Ga", 0.5011, 0.3336, 0.0561], ["Ga", 0.6671, 0.6669, 0.0565], ["Ga", 0.8339, 0.0007, 0.0567], ["Ga", 0.6676, 0.1679, 0.0565], ["Ga", 0.8336, 0.4998, 0.0559], ["Ga", 0.0003, 0.8336, 0.057], ["Ga", 0.001, 0.3347, 0.0561], ["N", 0.0, 0.5, 0.0702], ["N", 0.1667, 0.8333, 0.0702], ["N", 0.0, 0.0, 0.0702], ["N", 0.1667, 0.3333, 0.0702], ["N", 0.3333, 0.6667, 0.0702], ["N", 0.3333, 0.1667, 0.0702], ["N", 0.5, 0.5, 0.0702], ["N", 0.6667, 0.8333, 0.0702], ["N", 0.5, 0.0, 0.0702], ["N", 0.6667, 0.3333, 0.0702], ["N", 0.8333, 0.6667, 0.0702], ["N", 0.8333, 0.1667, 0.0702], ["Ga", 0.0, 0.5, 0.1127], ["Ga", 0.1667, 0.8333, 0.1127], ["Ga", 0.0, 0.0, 0.1127], ["Ga", 0.1667, 0.3333, 0.1127], ["Ga", 0.3333, 0.6667, 0.1127], ["Ga", 0.3333, 0.1667, 0.1127], ["Ga", 0.5, 0.5, 0.1127], ["Ga", 0.6667, 0.8333, 0.1127], ["Ga", 0.5, 0.0, 0.1127], ["Ga", 0.6667, 0.3333, 0.1127], ["Ga", 0.8333, 0.6667, 0.1127], ["Ga", 0.8333, 0.1667, 0.1127], ["N", 0.1667, 0.6667, 0.1266], ["N", 0.3333, 1.0, 0.1266], ["N", 0.1667, 0.1667, 0.1266], ["N", 0.3333, 0.5, 0.1266], ["N", 0.5, 0.8333, 0.1266], ["N", 0.5, 0.3333, 0.1266], ["N", 0.6667, 0.6667, 0.1266], ["N", 0.8333, 1.0, 0.1266], ["N", 0.6667, 0.1667, 0.1266], ["N", 0.8333, 0.5, 0.1266], ["N", 0.0, 0.8333, 0.1266], ["N", 1.0, 0.3333, 0.1266], ["Ga", 0.1667, 0.6667, 0.1691], ["Ga", 0.3333, 1.0, 0.1691], ["Ga", 0.1667, 0.1667, 0.1691], ["Ga", 0.3333, 0.5, 0.1691], ["Ga", 0.5, 0.8333, 0.1691], ["Ga", 0.5, 0.3333, 0.1691], ["Ga", 0.6667, 0.6667, 0.1691], ["Ga", 0.8333, 1.0, 0.1691], ["Ga", 0.6667, 0.1667, 0.1691], ["Ga", 0.8333, 0.5, 0.1691], ["Ga", 0.0, 0.8333, 0.1691], ["Ga", 1.0, 0.3333, 0.1691], ["N", 0.0, 0.5, 0.1829], ["N", 0.1667, 0.8333, 0.1829], ["N", 0.0, 0.0, 0.1829], ["N", 0.1667, 0.3333, 0.1829], ["N", 0.3333, 0.6667, 0.1829], ["N", 0.3333, 0.1667, 0.1829], ["N", 0.5, 0.5, 0.1829], ["N", 0.6667, 0.8333, 0.1829], ["N", 0.5, 0.0, 0.1829], ["N", 0.6667, 0.3333, 0.1829], ["N", 0.8333, 0.6667, 0.1829], ["N", 0.8333, 0.1667, 0.1829], ["Ga", 0.0, 0.5, 0.2254], ["Ga", 0.1667, 0.8333, 0.2254], ["Ga", 0.0, 0.0, 0.2254], ["Ga", 0.1667, 0.3333, 0.2254], ["Ga", 0.3333, 0.6667, 0.2254], ["Ga", 0.3333, 0.1667, 0.2254], ["Ga", 0.5, 0.5, 0.2254], ["Ga", 0.6667, 0.8333, 0.2254], ["Ga", 0.5, 0.0, 0.2254], ["Ga", 0.6667, 0.3333, 0.2254], ["Ga", 0.8333, 0.6667, 0.2254], ["Ga", 0.8333, 0.1667, 0.2254], ["N", 0.1667, 0.6667, 0.2393], ["N", 0.3333, 1.0, 0.2393], ["N", 0.1667, 0.1667, 0.2393], ["N", 0.3333, 0.5, 0.2393], ["N", 0.5, 0.8333, 0.2393], ["N", 0.5, 0.3333, 0.2393], ["N", 0.6667, 0.6667, 0.2393], ["N", 0.8333, 1.0, 0.2393], ["N", 0.6667, 0.1667, 0.2393], ["N", 0.8333, 0.5, 0.2393], ["N", 0.0, 0.8333, 0.2393], ["N", 1.0, 0.3333, 0.2393], ["H", 0.3333, 1.0, 0.2614], ["H", 0.1667, 0.1667, 0.2614], ["H", 0.3333, 0.5, 0.2614], ["H", 0.5, 0.8333, 0.2614], ["H", 0.6667, 0.6667, 0.2614], ["H", 0.6667, 0.1667, 0.2614], ["H", 0.8333, 0.5, 0.2614], ["H", 0.0, 0.8333, 0.2614], ["H", 1.0, 0.3333, 0.2614], ["O", 0.1677, 0.8325, 0.6479], ["Sc", 0.1632, 0.6572, 0.6691], ["Sc", 0.1763, 0.1795, 0.9325], ["O", 0.3366, 0.8208, 0.6933], ["O", 0.0084, 0.5163, 0.9584], ["Sc", 0.1646, 0.9917, 0.832], ["Sc", 0.0076, 0.3272, 0.6919], ["O", 0.1556, 0.5055, 0.9063], ["O", 0.0162, 0.6961, 0.7987], ["O", 0.0096, 0.186, 0.9159], ["Al", 0.6551, 0.8444, 0.8973], ["Sc", 0.994, 0.3744, 0.8762], ["Sc", 0.3432, 0.9965, 0.6728], ["O", 0.2032, 0.1894, 0.8145], ["O", 0.5015, 0.1556, 0.6929], ["Sc", 0.099, 0.4223, 0.7703], ["Sc", 0.5134, 0.8306, 0.6732], ["O", 0.5022, 0.9919, 0.6482], ["Sc", 0.5131, 0.3472, 0.9333], ["O", 0.8578, 0.6918, 0.9605], ["Sc", 0.0209, 0.3481, 0.9401], ["O", 0.9808, 0.1205, 0.696], ["O", 0.9486, 0.4818, 0.8455], ["O", 0.3382, 0.6599, 0.6477], ["O", 0.5117, 0.0069, 0.8479], ["O", 0.0006, 0.4962, 0.6482], ["O", 0.1627, 0.3262, 0.6517], ["O", 0.0045, 0.661, 0.6923], ["O", 0.9687, 0.8012, 0.7419], ["O", 0.6828, 0.9905, 0.6916], ["Sc", 0.6684, 0.669, 0.9398], ["O", 0.3197, 0.1272, 0.8578], ["O", 0.6681, 0.3264, 0.6488], ["O", 0.6916, 0.0083, 0.911], ["O", 0.1499, 0.3312, 0.8583], ["O", 0.4642, 0.756, 0.7569], ["O", 0.6813, 0.3394, 0.9575], ["Sc", 0.2137, 0.7553, 0.79], ["O", 0.246, 0.5973, 0.8007], ["Sc", 0.6751, 0.1586, 0.6751], ["Sc", 0.9624, 0.1043, 0.7403], ["O", 0.1706, 0.988, 0.6952], ["O", 0.5229, 0.0313, 0.961], ["O", 0.7024, 0.846, 0.9616], ["Sc", 0.495, 0.0982, 0.805], ["O", 0.6718, 0.503, 0.693], ["Sc", 0.4097, 0.5923, 0.7876], ["O", 0.9806, 0.2673, 0.7978], ["O", 0.47, 0.2384, 0.7782], ["O", 0.0041, 0.2946, 0.736], ["Sc", 0.6639, 0.6555, 0.6706], ["Sc", 0.3537, 0.5164, 0.901], ["O", 0.723, 0.5844, 0.7609], ["Sc", 0.8354, 0.4922, 0.6738], ["Sc", 0.9231, 0.604, 0.7609], ["Sc", 0.8468, 0.5167, 0.9317], ["O", 0.6777, 0.514, 0.9154], ["O", 0.1694, 0.8431, 0.9613], ["Sc", 0.1639, 0.9497, 0.7381], ["O", 0.443, 0.5222, 0.863], ["Al", 0.0216, 0.841, 0.9439], ["O", 0.7766, 0.9237, 0.7549], ["O", 0.0086, 0.9913, 0.9607], ["Sc", 0.5035, 0.3264, 0.6767], ["Sc", 0.0219, 0.1773, 0.8328], ["O", 0.9982, 0.708, 0.9157], ["Sc", 0.8501, 0.0146, 0.9381], ["Sc", 0.1687, 0.1619, 0.6735], ["Sc", 0.6126, 0.6436, 0.8377], ["Sc", 0.3303, 0.3235, 0.8491], ["Sc", 0.3049, 0.2651, 0.7768], ["O", 0.8289, 0.4243, 0.7821], ["O", 0.3296, 0.3221, 0.6939], ["O", 0.8404, 0.177, 0.9603], ["Sc", 0.6407, 0.4249, 0.7941], ["O", 0.6813, 0.8372, 0.6476], ["O", 0.4965, 0.4899, 0.6482], ["O", 0.2746, 0.864, 0.7511], ["O", 0.8618, 0.3484, 0.911], ["Sc", 0.3527, 0.005, 0.942], ["O", 0.4675, 0.4557, 0.8096], ["Al", 0.6223, 0.8783, 0.7752], ["O", 0.6289, 0.0201, 0.795], ["O", 0.9993, 0.0, 0.8511], ["Sc", 0.2962, 0.7122, 0.7306], ["O", 0.5045, 0.1621, 0.9127], ["O", 0.8355, 0.1434, 0.6499], ["O", 0.1091, 0.5982, 0.7532], ["O", 0.3425, 0.3327, 0.9092], ["O", 0.8466, 0.1818, 0.8488], ["O", 0.2895, 0.9486, 0.8078], ["O", 0.8372, 0.6641, 0.6477], ["O", 0.599, 0.7594, 0.8044], ["Sc", 0.6791, 0.1672, 0.9324], ["O", 0.3298, 0.1568, 0.6489], ["Sc", 0.6701, 0.99, 0.8384], ["O", 0.5202, 0.499, 0.9608], ["Sc", 0.1869, 0.6872, 0.9307], ["O", 0.6403, 0.2769, 0.822], ["O", 0.1255, 0.9828, 0.9152], ["O", 0.317, 0.8741, 0.9083], ["O", 0.3115, 0.6774, 0.9584], ["O", 0.8326, 0.329, 0.6944], ["Sc", 0.7735, 0.752, 0.7365], ["Al", 0.8303, 0.9906, 0.6713], ["Al", 0.9381, 0.6348, 0.8338], ["O", 0.8235, 0.8265, 0.6935], ["O", 0.0495, 0.7907, 0.8531], ["O", 0.2825, 0.4257, 0.7634], ["O", 0.3396, 0.1744, 0.9588], ["O", 0.5071, 0.6641, 0.6934], ["O", 0.6603, 0.8286, 0.8599], ["Sc", 0.3371, 0.4941, 0.6756], ["O", 0.5268, 0.6883, 0.9128], ["O", 0.1895, 0.5253, 0.6976], ["Sc", 0.8376, 0.3191, 0.8167], ["O", 0.1415, 0.1084, 0.7534], ["Sc", 0.9957, 0.8217, 0.6743], ["Sc", 0.9837, 0.8692, 0.8848], ["Sc", 0.4074, 0.0315, 0.8792], ["O", 0.7595, 0.5921, 0.8299], ["O", 0.9878, 0.9899, 0.6494], ["O", 0.1666, 0.3229, 0.9608], ["O", 0.8132, 0.8439, 0.9096]]}, "structure_after_r2scan": {"lattice_angstrom": [[9.567, 5.524, 0.0], [-9.567, 5.524, 0.0], [0.0, 0.0, 46.089]], "sites_fractional": [["Ga", 0.9998, 0.4977, 0.6085], ["Ga", 0.1677, 0.8346, 0.6076], ["Ga", 0.9987, 0.9994, 0.6092], ["Ga", 0.1647, 0.3334, 0.6109], ["Ga", 0.3356, 0.6661, 0.6077], ["Ga", 0.334, 0.1668, 0.6086], ["Ga", 0.4992, 0.4979, 0.6082], ["Ga", 0.6705, 0.8354, 0.6076], ["Ga", 0.5027, 0.0005, 0.6079], ["Ga", 0.6676, 0.3326, 0.6088], ["Ga", 0.8353, 0.6668, 0.6077], ["Ga", 0.8362, 0.1653, 0.6103], ["N", 0.1675, 0.6666, 0.5948], ["N", 0.3355, 0.001, 0.5946], ["N", 0.1664, 0.1674, 0.5959], ["N", 0.3317, 0.4968, 0.595], ["N", 0.5023, 0.8335, 0.5944], ["N", 0.5008, 0.3323, 0.5948], ["N", 0.6669, 0.6658, 0.5948], ["N", 0.8357, 0.0011, 0.5943], ["N", 0.6704, 0.1672, 0.5952], ["N", 0.834, 0.4994, 0.5947], ["N", 0.0012, 0.8349, 0.5946], ["N", 0.0005, 0.3319, 0.5953], ["Ga", 0.1666, 0.6665, 0.5525], ["Ga", 0.3338, 0.0004, 0.5524], ["Ga", 0.1664, 0.1672, 0.5531], ["Ga", 0.3325, 0.4988, 0.5527], ["Ga", 0.5004, 0.8335, 0.5523], ["Ga", 0.5003, 0.3331, 0.5525], ["Ga", 0.6666, 0.6665, 0.5524], ["Ga", 0.834, 0.0008, 0.5524], ["Ga", 0.6678, 0.167, 0.5528], ["Ga", 0.8334, 0.4997, 0.5525], ["Ga", 0.0001, 0.834, 0.5524], ["Ga", 0.0002, 0.3327, 0.553], ["N", 0.0, 0.5, 0.5385], ["N", 0.1667, 0.8333, 0.5385], ["N", 0.0, 0.0, 0.5385], ["N", 0.1667, 0.3333, 0.5385], ["N", 0.3333, 0.6667, 0.5385], ["N", 0.3333, 0.1667, 0.5385], ["N", 0.5, 0.5, 0.5385], ["N", 0.6667, 0.8333, 0.5385], ["N", 0.5, 0.0, 0.5385], ["N", 0.6667, 0.3333, 0.5385], ["N", 0.8333, 0.6667, 0.5385], ["N", 0.8333, 0.1667, 0.5385], ["Ga", 0.0, 0.5, 0.4961], ["Ga", 0.1667, 0.8333, 0.4961], ["Ga", 0.0, 0.0, 0.4961], ["Ga", 0.1667, 0.3333, 0.4961], ["Ga", 0.3333, 0.6667, 0.4961], ["Ga", 0.3333, 0.1667, 0.4961], ["Ga", 0.5, 0.5, 0.4961], ["Ga", 0.6667, 0.8333, 0.4961], ["Ga", 0.5, 0.0, 0.4961], ["Ga", 0.6667, 0.3333, 0.4961], ["Ga", 0.8333, 0.6667, 0.4961], ["Ga", 0.8333, 0.1667, 0.4961], ["N", 0.1667, 0.6667, 0.4822], ["N", 0.3333, 1.0, 0.4822], ["N", 0.1667, 0.1667, 0.4822], ["N", 0.3333, 0.5, 0.4822], ["N", 0.5, 0.8333, 0.4822], ["N", 0.5, 0.3333, 0.4822], ["N", 0.6667, 0.6667, 0.4822], ["N", 0.8333, 1.0, 0.4822], ["N", 0.6667, 0.1667, 0.4822], ["N", 0.8333, 0.5, 0.4822], ["N", 0.0, 0.8333, 0.4822], ["N", 1.0, 0.3333, 0.4822], ["Ga", 0.1667, 0.6667, 0.4397], ["Ga", 0.3333, 1.0, 0.4397], ["Ga", 0.1667, 0.1667, 0.4397], ["Ga", 0.3333, 0.5, 0.4397], ["Ga", 0.5, 0.8333, 0.4397], ["Ga", 0.5, 0.3333, 0.4397], ["Ga", 0.6667, 0.6667, 0.4397], ["Ga", 0.8333, 1.0, 0.4397], ["Ga", 0.6667, 0.1667, 0.4397], ["Ga", 0.8333, 0.5, 0.4397], ["Ga", 0.0, 0.8333, 0.4397], ["Ga", 1.0, 0.3333, 0.4397], ["N", 0.0, 0.5, 0.4258], ["N", 0.1667, 0.8333, 0.4258], ["N", 0.0, 0.0, 0.4258], ["N", 0.1667, 0.3333, 0.4258], ["N", 0.3333, 0.6667, 0.4258], ["N", 0.3333, 0.1667, 0.4258], ["N", 0.5, 0.5, 0.4258], ["N", 0.6667, 0.8333, 0.4258], ["N", 0.5, 0.0, 0.4258], ["N", 0.6667, 0.3333, 0.4258], ["N", 0.8333, 0.6667, 0.4258], ["N", 0.8333, 0.1667, 0.4258], ["Ga", 0.0, 0.5, 0.3834], ["Ga", 0.1667, 0.8333, 0.3834], ["Ga", 0.0, 0.0, 0.3834], ["Ga", 0.1667, 0.3333, 0.3834], ["Ga", 0.3333, 0.6667, 0.3834], ["Ga", 0.3333, 0.1667, 0.3834], ["Ga", 0.5, 0.5, 0.3834], ["Ga", 0.6667, 0.8333, 0.3834], ["Ga", 0.5, 0.0, 0.3834], ["Ga", 0.6667, 0.3333, 0.3834], ["Ga", 0.8333, 0.6667, 0.3834], ["Ga", 0.8333, 0.1667, 0.3834], ["N", 0.1667, 0.6667, 0.3695], ["N", 0.3333, 1.0, 0.3695], ["N", 0.1667, 0.1667, 0.3695], ["N", 0.3333, 0.5, 0.3695], ["N", 0.5, 0.8333, 0.3695], ["N", 0.5, 0.3333, 0.3695], ["N", 0.6667, 0.6667, 0.3695], ["N", 0.8333, 1.0, 0.3695], ["N", 0.6667, 0.1667, 0.3695], ["N", 0.8333, 0.5, 0.3695], ["N", 0.0, 0.8333, 0.3695], ["N", 1.0, 0.3333, 0.3695], ["H", 0.3333, 1.0, 0.3473], ["H", 0.1667, 0.1667, 0.3473], ["H", 0.3333, 0.5, 0.3473], ["H", 0.5, 0.8333, 0.3473], ["H", 0.6667, 0.6667, 0.3473], ["H", 0.6667, 0.1667, 0.3473], ["H", 0.8333, 0.5, 0.3473], ["H", 0.0, 0.8333, 0.3473], ["H", 1.0, 0.3333, 0.3473], ["Ga", 0.0003, 0.5042, 0.9993], ["Ga", 0.1655, 0.8322, 0.002], ["Ga", 0.9988, 0.9992, 0.0012], ["Ga", 0.168, 0.3344, 0.0003], ["Ga", 0.33, 0.6679, 0.9971], ["Ga", 0.3322, 0.1677, 0.9997], ["Ga", 0.4975, 0.4984, 0.0002], ["Ga", 0.666, 0.8337, 0.0008], ["Ga", 0.5029, 0.0016, 0.0006], ["Ga", 0.6659, 0.3329, 0.9984], ["Ga", 0.8324, 0.6686, 0.0009], ["Ga", 0.8324, 0.1686, 0.0012], ["N", 0.1652, 0.6666, 0.0143], ["N", 0.3336, 0.0012, 0.0136], ["N", 0.1665, 0.1665, 0.0141], ["N", 0.3331, 0.5029, 0.0132], ["N", 0.4979, 0.8324, 0.0134], ["N", 0.4996, 0.3318, 0.0135], ["N", 0.6648, 0.6655, 0.0143], ["N", 0.8337, 0.0025, 0.0144], ["N", 0.6674, 0.1697, 0.0143], ["N", 0.8314, 0.5, 0.0132], ["N", 0.9992, 0.8335, 0.0149], ["N", 0.0005, 0.3366, 0.0134], ["Ga", 0.1667, 0.6661, 0.0563], ["Ga", 0.3336, 0.0006, 0.0562], ["Ga", 0.167, 0.1668, 0.0563], ["Ga", 0.3335, 0.5011, 0.0557], ["Ga", 0.499, 0.8326, 0.0558], ["Ga", 0.5003, 0.3331, 0.0559], ["Ga", 0.6664, 0.6663, 0.0564], ["Ga", 0.8334, 0.0004, 0.0566], ["Ga", 0.6668, 0.1675, 0.0564], ["Ga", 0.833, 0.4996, 0.0558], ["Ga", 0.9998, 0.8332, 0.0568], ["Ga", 0.0003, 0.3342, 0.056], ["N", 0.0, 0.5, 0.0702], ["N", 0.1667, 0.8333, 0.0702], ["N", 0.0, 0.0, 0.0702], ["N", 0.1667, 0.3333, 0.0702], ["N", 0.3333, 0.6667, 0.0702], ["N", 0.3333, 0.1667, 0.0702], ["N", 0.5, 0.5, 0.0702], ["N", 0.6667, 0.8333, 0.0702], ["N", 0.5, 0.0, 0.0702], ["N", 0.6667, 0.3333, 0.0702], ["N", 0.8333, 0.6667, 0.0702], ["N", 0.8333, 0.1667, 0.0702], ["Ga", 0.0, 0.5, 0.1127], ["Ga", 0.1667, 0.8333, 0.1127], ["Ga", 0.0, 0.0, 0.1127], ["Ga", 0.1667, 0.3333, 0.1127], ["Ga", 0.3333, 0.6667, 0.1127], ["Ga", 0.3333, 0.1667, 0.1127], ["Ga", 0.5, 0.5, 0.1127], ["Ga", 0.6667, 0.8333, 0.1127], ["Ga", 0.5, 0.0, 0.1127], ["Ga", 0.6667, 0.3333, 0.1127], ["Ga", 0.8333, 0.6667, 0.1127], ["Ga", 0.8333, 0.1667, 0.1127], ["N", 0.1667, 0.6667, 0.1266], ["N", 0.3333, 1.0, 0.1266], ["N", 0.1667, 0.1667, 0.1266], ["N", 0.3333, 0.5, 0.1266], ["N", 0.5, 0.8333, 0.1266], ["N", 0.5, 0.3333, 0.1266], ["N", 0.6667, 0.6667, 0.1266], ["N", 0.8333, 1.0, 0.1266], ["N", 0.6667, 0.1667, 0.1266], ["N", 0.8333, 0.5, 0.1266], ["N", 0.0, 0.8333, 0.1266], ["N", 1.0, 0.3333, 0.1266], ["Ga", 0.1667, 0.6667, 0.1691], ["Ga", 0.3333, 1.0, 0.1691], ["Ga", 0.1667, 0.1667, 0.1691], ["Ga", 0.3333, 0.5, 0.1691], ["Ga", 0.5, 0.8333, 0.1691], ["Ga", 0.5, 0.3333, 0.1691], ["Ga", 0.6667, 0.6667, 0.1691], ["Ga", 0.8333, 1.0, 0.1691], ["Ga", 0.6667, 0.1667, 0.1691], ["Ga", 0.8333, 0.5, 0.1691], ["Ga", 0.0, 0.8333, 0.1691], ["Ga", 1.0, 0.3333, 0.1691], ["N", 0.0, 0.5, 0.1829], ["N", 0.1667, 0.8333, 0.1829], ["N", 0.0, 0.0, 0.1829], ["N", 0.1667, 0.3333, 0.1829], ["N", 0.3333, 0.6667, 0.1829], ["N", 0.3333, 0.1667, 0.1829], ["N", 0.5, 0.5, 0.1829], ["N", 0.6667, 0.8333, 0.1829], ["N", 0.5, 0.0, 0.1829], ["N", 0.6667, 0.3333, 0.1829], ["N", 0.8333, 0.6667, 0.1829], ["N", 0.8333, 0.1667, 0.1829], ["Ga", 0.0, 0.5, 0.2254], ["Ga", 0.1667, 0.8333, 0.2254], ["Ga", 0.0, 0.0, 0.2254], ["Ga", 0.1667, 0.3333, 0.2254], ["Ga", 0.3333, 0.6667, 0.2254], ["Ga", 0.3333, 0.1667, 0.2254], ["Ga", 0.5, 0.5, 0.2254], ["Ga", 0.6667, 0.8333, 0.2254], ["Ga", 0.5, 0.0, 0.2254], ["Ga", 0.6667, 0.3333, 0.2254], ["Ga", 0.8333, 0.6667, 0.2254], ["Ga", 0.8333, 0.1667, 0.2254], ["N", 0.1667, 0.6667, 0.2393], ["N", 0.3333, 1.0, 0.2393], ["N", 0.1667, 0.1667, 0.2393], ["N", 0.3333, 0.5, 0.2393], ["N", 0.5, 0.8333, 0.2393], ["N", 0.5, 0.3333, 0.2393], ["N", 0.6667, 0.6667, 0.2393], ["N", 0.8333, 1.0, 0.2393], ["N", 0.6667, 0.1667, 0.2393], ["N", 0.8333, 0.5, 0.2393], ["N", 0.0, 0.8333, 0.2393], ["N", 1.0, 0.3333, 0.2393], ["H", 0.3333, 1.0, 0.2614], ["H", 0.1667, 0.1667, 0.2614], ["H", 0.3333, 0.5, 0.2614], ["H", 0.5, 0.8333, 0.2614], ["H", 0.6667, 0.6667, 0.2614], ["H", 0.6667, 0.1667, 0.2614], ["H", 0.8333, 0.5, 0.2614], ["H", 0.0, 0.8333, 0.2614], ["H", 1.0, 0.3333, 0.2614], ["O", 0.1683, 0.8391, 0.648], ["Sc", 0.1648, 0.6639, 0.6689], ["Sc", 0.1601, 0.1672, 0.933], ["O", 0.3389, 0.8299, 0.6926], ["O", 0.9959, 0.5062, 0.9586], ["Sc", 0.1522, 0.981, 0.8317], ["Sc", 0.0099, 0.3362, 0.6911], ["O", 0.1421, 0.496, 0.9064], ["O", 0.0142, 0.7009, 0.7989], ["O", 0.9948, 0.1734, 0.9164], ["Al", 0.6411, 0.8364, 0.8968], ["Sc", 0.9727, 0.3612, 0.8749], ["Sc", 0.3447, 0.0039, 0.6727], ["O", 0.209, 0.1947, 0.8184], ["O", 0.503, 0.1619, 0.693], ["Sc", 0.098, 0.4328, 0.7702], ["Sc", 0.5162, 0.8377, 0.6729], ["O", 0.5043, 0.9988, 0.6481], ["Sc", 0.5014, 0.3381, 0.933], ["O", 0.846, 0.6847, 0.9603], ["Sc", 0.0102, 0.3404, 0.9392], ["O", 0.9833, 0.1287, 0.6965], ["O", 0.9358, 0.4723, 0.8439], ["O", 0.3398, 0.6662, 0.6476], ["O", 0.5071, 0.0015, 0.8455], ["O", 0.0022, 0.5007, 0.6485], ["O", 0.1644, 0.3332, 0.6518], ["O", 0.0061, 0.6671, 0.6925], ["O", 0.9786, 0.8159, 0.7427], ["O", 0.6849, 0.9968, 0.6917], ["Sc", 0.6552, 0.6604, 0.9392], ["O", 0.2927, 0.0969, 0.862], ["O", 0.6692, 0.3319, 0.6489], ["O", 0.6761, 0.9984, 0.9113], ["O", 0.1295, 0.317, 0.861], ["O", 0.4716, 0.7703, 0.755], ["O", 0.6692, 0.333, 0.9575], ["Sc", 0.2125, 0.7624, 0.7895], ["O", 0.2526, 0.612, 0.8007], ["Sc", 0.6764, 0.1648, 0.6753], ["Sc", 0.9686, 0.1212, 0.7414], ["O", 0.1734, 0.997, 0.6956], ["O", 0.5101, 0.0262, 0.9611], ["O", 0.6892, 0.8356, 0.9619], ["Sc", 0.4916, 0.1034, 0.8028], ["O", 0.6739, 0.5095, 0.693], ["Sc", 0.4144, 0.6089, 0.7851], ["O", 0.9811, 0.2656, 0.7959], ["O", 0.4646, 0.245, 0.7774], ["O", 0.0088, 0.3098, 0.7353], ["Sc", 0.666, 0.6623, 0.6708], ["Sc", 0.3402, 0.5111, 0.8994], ["O", 0.731, 0.5967, 0.76], ["Sc", 0.8364, 0.4982, 0.6738], ["Sc", 0.9262, 0.6128, 0.7599], ["Sc", 0.8354, 0.5082, 0.9315], ["O", 0.6645, 0.5043, 0.9154], ["O", 0.1587, 0.8378, 0.9612], ["Sc", 0.1725, 0.9685, 0.739], ["O", 0.4288, 0.5009, 0.8619], ["Al", 0.0095, 0.8317, 0.9433], ["O", 0.7838, 0.9377, 0.7548], ["O", 0.9962, 0.9832, 0.9608], ["Sc", 0.505, 0.3332, 0.677], ["Sc", 0.0154, 0.1747, 0.8314], ["O", 0.9883, 0.6972, 0.9164], ["Sc", 0.835, 0.0044, 0.9382], ["Sc", 0.1699, 0.1688, 0.6738], ["Sc", 0.5998, 0.6348, 0.8361], ["Sc", 0.3018, 0.2924, 0.8584], ["Sc", 0.3061, 0.2806, 0.7797], ["O", 0.8343, 0.4317, 0.7813], ["O", 0.3312, 0.3294, 0.6939], ["O", 0.8283, 0.1691, 0.9603], ["Sc", 0.6416, 0.4333, 0.7921], ["O", 0.684, 0.8438, 0.6478], ["O", 0.4989, 0.4963, 0.6483], ["O", 0.2814, 0.8784, 0.7511], ["O", 0.8476, 0.3381, 0.9109], ["Sc", 0.3409, 0.9971, 0.941], ["O", 0.4866, 0.4856, 0.8035], ["Al", 0.627, 0.8956, 0.7734], ["O", 0.6353, 0.0396, 0.7924], ["O", 0.9854, 0.9939, 0.8497], ["Sc", 0.2987, 0.7255, 0.7299], ["O", 0.4925, 0.1531, 0.9123], ["O", 0.838, 0.1494, 0.6501], ["O", 0.1138, 0.6123, 0.7532], ["O", 0.3243, 0.3198, 0.907], ["O", 0.8373, 0.1744, 0.8467], ["O", 0.2858, 0.9544, 0.8077], ["O", 0.8395, 0.6705, 0.6479], ["O", 0.6018, 0.7856, 0.8047], ["Sc", 0.6673, 0.1597, 0.9323], ["O", 0.3313, 0.1636, 0.649], ["Sc", 0.6588, 0.973, 0.8351], ["O", 0.508, 0.4905, 0.9605], ["Sc", 0.1745, 0.6779, 0.9304], ["O", 0.6347, 0.2802, 0.8202], ["O", 0.1083, 0.9718, 0.9154], ["O", 0.3081, 0.8634, 0.9081], ["O", 0.2996, 0.6713, 0.9587], ["O", 0.8336, 0.3354, 0.6944], ["Sc", 0.7839, 0.7679, 0.7368], ["Al", 0.8335, 0.9979, 0.6717], ["Al", 0.9293, 0.6288, 0.833], ["O", 0.8269, 0.8346, 0.6936], ["O", 0.0361, 0.7832, 0.8535], ["O", 0.2787, 0.4355, 0.7637], ["O", 0.3287, 0.1678, 0.9586], ["O", 0.5091, 0.6711, 0.693], ["O", 0.6431, 0.8164, 0.8599], ["Sc", 0.3389, 0.5017, 0.6756], ["O", 0.5128, 0.6792, 0.9122], ["O", 0.1921, 0.5349, 0.6975], ["Sc", 0.8253, 0.3076, 0.8139], ["O", 0.1441, 0.1224, 0.7556], ["Sc", 0.9987, 0.8291, 0.6747], ["Sc", 0.9698, 0.8667, 0.8836], ["Sc", 0.403, 0.0161, 0.8783], ["O", 0.7526, 0.5912, 0.8294], ["O", 0.9897, 0.9968, 0.6498], ["O", 0.1541, 0.3141, 0.9608], ["O", 0.7985, 0.8354, 0.9095]]}, "definitions": "The barrier for holes is the channel's valence edge less the insulator's, and that for electrons is the insulator's conduction edge less the channel's. By our own rule, the glass's valence edge passes over one filled level for every 20 anions, which in oxides usually puts it 0.2 to 0.7 eV under the highest, and with nitrogen can put it further. Its conduction edge passes over up to as many empty levels that are spread over fewer than ten atoms.", "run_times": ["r²SCAN and HSE06 on the channel's crystal (4 atoms): 11 s on 16 vCPUs (Intel Xeon).", "melt, quench and vibrations of the glass with PET-MAD, 6 runs (105 atoms): 1,690 to 1,758 s each on 4 vCPUs (AMD EPYC).", "r²SCAN relaxation of the glass in the DFT code, 6 runs (105 atoms): 90 to 302 s each on 16 vCPUs (AMD EPYC, Intel Xeon).", "levels of the glass in the DFT code, once with HSE06 and twice with dielectric-dependent PBE0, 6 runs (105 atoms): 228 to 776 s each on 16 vCPUs (AMD EPYC, Intel Xeon).", "melt and quench of the insulator on the channel with PET-MAD, 10 runs (292 atoms): 810 to 1,954 s each on 16 vCPUs (AMD EPYC, Intel Xeon).", "r²SCAN relaxation of the stack in the DFT code, 10 runs (382 atoms): 311 to 629 s each on 16 vCPUs (AMD EPYC, Intel Xeon)."]}